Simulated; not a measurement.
{"material": "amorphous SiO₂/largely crystalline HfO₂ with an oxide layer of 50% Ba and 50% Sc", "family": "dipole layers between amorphous silica and largely crystalline hafnia", "design": {"dopant": "Sc", "codopant": "Ba", "share": 50}, "added_cations_1e14_per_cm2": {"Ba": 3.63, "Sc": 3.63}, "method": "Learned potentials made this structure. NEP89 quenched the two films, and PET-MAD relaxed them, and then, with every mass set to 25 u, melted the middle of the stack at 5000 K, held it at 3200 K for 4.5 ps, cooled it to 1400 K in 9 ps and then to 100 K, and relaxed it. r²SCAN at 500 eV (PAW, Γ point, dipole correction) then relaxed it for up to 12 steps, towards 0.12 eV/Å. Atoms tagged 0 stayed where the potentials put them, and those tagged 2 moved as one body. The undoped stacks' and crystalline oxides' values were calculated beforehand in the DFT code, with the same PAW files. A threshold shift is the vacuum step of a blank, which is the same stack with a layer of HfO₂, less this stack's.", "check_against_measurements": "This method missed its check: for six elements, differences between mean shifts were 0.32 V off, where 0.25 was allowed and predicting no change gives 0.44. That supports a large change's direction, and not its size. The other quantities are unchecked. No measured shift was compared for Ba. Measured with Sc alone, in other stacks: −0.05 V for a whole film of its oxide, with fixed charge taken out (Adachi et al., ECS Transactions 11(4), 157, 2007).", "limits": "There is no silicon channel, gate metal or fixed charge, and the layer was put at the interface by hand. The potentials have no explicit long-range electrostatics. PET-MAD's energies favour large dipoles more than r²SCAN's do, so it probably exaggerates differences between layers. The slab's free faces can set its gap. The melt's height is fixed by an assumed volume for each oxide, which the added thickness mostly repeats.", "note": "This is one small glass. Its step scatters from glass to glass by 0.6 to 1.2 V, depending on the layer, so only the mean of many is a prediction. A state's shares are as the DFT code divides it among the atoms, and another division would give other shares.", "zero_of_the_shifts": "The blank only adds HfO₂ to HfO₂, which should shift nothing, yet its vacuum step lies 0.26 ± 0.05 V from that of the stack with no layer, for an unknown cause. So the zero of these shifts is unsure by about that much, and those from the blank were mostly more negative than the measured ones.", "threshold_shift_of_all_cells_V": {"mean": -0.88, "standard_error": 0.081, "cells": 128, "mean_from_the_stack_with_no_layer": -0.615}, "r2SCAN": {"vacuum_step_hafnia_less_silica_eV": -0.321, "slab_gap_eV": 2.954, "highest_filled_state_shares": {"O": 0.94, "Si": 0.02, "Hf": 0.02, "Sc": 0.0, "Ba": 0.02}, "lowest_empty_state_shares": {"O": 0.51, "Si": 0.48, "Hf": 0.0, "Sc": 0.0, "Ba": 0.01}, "threshold_shift_V": -0.563, "largest_force_left_eV_per_angstrom": 0.138, "dopants": {"Ba": {"effective_coordination_number": 5.51, "oxygen_bond_angstrom": 2.698, "share_of_its_oxygens_on_Si": 0.37, "share_of_its_oxygens_on_Hf": 0.58}, "Sc": {"effective_coordination_number": 4.27, "oxygen_bond_angstrom": 2.037, "share_of_its_oxygens_on_Si": 0.11, "share_of_its_oxygens_on_Hf": 0.78}}, "Si_O_Si_bridges": 43, "oxygens_on_one_Si": 9, "O_O_bonds": 0}, "structure_from_the_learned_potentials": {"cell_angstrom": [10.5, 10.5, 29.0], "elements": "O Si O O O O Si O O O Si O O Si O O Si Si Si O O Si O O O Si Si O Si O O O Si O O Si Si O O Si O Si O Si O O O O Si Si O O Si O O Si O O Si O O O O O O O Si O O O Si O O O Hf O O O O O Hf O O Hf O O Hf O O O Hf O O O Hf O O O Hf O Hf O O O O O O O O O O O Hf O O Hf Hf Hf O O Hf O O Hf Hf Hf Hf Hf Hf Hf O O O Hf Hf Hf O O O O O O Hf O Sc Sc Sc O O O O O Ba O Sc O Ba Ba O O O Ba", "tags": "010010001011001101110100101100110100100110001000000100100001011101101111112212221112112212212112212111222112122222112122222121222111111121111212111111111111111111", "positions_angstrom": [[7.891, 5.193, 6.361], [9.308, 1.848, 10.819], [6.822, 0.282, 8.091], [1.609, 0.13, 8.042], [0.502, 1.705, 15.919], [0.536, 1.276, 5.92], [8.693, 3.921, 7.026], [8.406, 7.182, 8.063], [2.17, 9.849, 10.595], [0.491, 7.145, 7.955], [8.99, 4.635, 10.166], [8.154, 1.693, 9.723], [2.058, 3.404, 5.412], [9.74, 7.282, 9.001], [8.778, 7.084, 10.428], [7.053, 8.955, 9.958], [4.563, 2.6, 8.3], [0.826, 8.936, 10.872], [1.32, 5.867, 11.032], [7.478, 4.798, 10.673], [5.439, 8.671, 7.795], [9.224, 9.973, 12.854], [3.94, 5.146, 5.273], [1.858, 6.798, 5.682], [10.434, 5.552, 10.071], [4.308, 0.776, 5.971], [6.014, 5.453, 11.075], [0.164, 9.561, 12.21], [6.03, 9.64, 8.945], [7.02, 7.79, 5.888], [4.138, 8.799, 12.028], [3.349, 2.323, 16.199], [7.302, 1.797, 8.357], [10.32, 8.777, 9.613], [4.41, 7.724, 5.527], [0.564, 7.515, 6.359], [7.591, 7.958, 11.097], [9.622, 7.086, 5.731], [4.414, 2.258, 5.223], [1.766, 2.668, 16.016], [8.992, 0.978, 12.128], [1.221, 1.483, 8.844], [6.127, 2.892, 8.398], [3.434, 6.524, 6.009], [5.213, 4.555, 12.092], [3.928, 3.719, 7.346], [5.436, 10.142, 5.614], [4.317, 1.161, 7.563], [8.194, 6.815, 6.482], [3.628, 3.622, 5.757], [8.135, 2.38, 7.073], [2.545, 5.503, 10.025], [0.884, 2.815, 6.341], [3.536, 6.479, 7.619], [0.246, 1.409, 10.066], [1.424, 10.497, 6.42], [8.848, 4.271, 8.586], [2.868, 0.084, 5.683], [5.616, 8.594, 6.178], [9.54, 3.408, 11.112], [0.703, 9.109, 6.101], [6.476, 6.936, 11.665], [1.525, 3.643, 17.412], [4.782, 10.17, 9.856], [10.112, 3.799, 6.252], [3.604, 2.42, 9.623], [3.722, 6.34, 9.22], [1.507, 2.741, 7.857], [5.158, 5.729, 9.676], [8.111, 8.87, 12.344], [3.689, 9.18, 10.558], [3.568, 7.87, 9.66], [3.164, 5.31, 15.941], [6.665, 0.941, 20.048], [10.16, 0.687, 22.248], [8.412, 10.071, 21.961], [4.342, 6.564, 17.914], [6.66, 9.749, 23.773], [8.411, 7.347, 21.769], [8.407, 2.097, 21.762], [6.923, 4.983, 18.194], [5.799, 2.573, 15.027], [1.671, 0.778, 18.267], [4.909, 8.601, 23.35], [6.55, 6.379, 19.835], [10.136, 1.061, 20.178], [1.408, 8.603, 23.354], [1.408, 4.824, 21.964], [6.769, 3.477, 19.673], [4.909, 10.072, 21.958], [8.408, 3.348, 23.348], [2.767, 9.139, 16.937], [8.41, 4.822, 21.961], [8.455, 3.707, 17.714], [3.42, 7.389, 16.268], [3.16, 2.056, 23.717], [3.164, 7.307, 23.726], [6.406, 5.321, 16.289], [6.659, 5.936, 22.252], [3.153, 6.034, 20.105], [1.349, 2.134, 19.641], [3.078, 3.381, 19.662], [4.907, 4.824, 21.962], [6.656, 7.308, 23.721], [6.658, 2.056, 23.715], [10.188, 6.112, 20.116], [10.37, 8.597, 19.215], [4.905, 7.348, 21.766], [2.926, 8.612, 19.757], [4.907, 2.098, 21.761], [10.156, 2.055, 23.72], [1.408, 10.073, 21.961], [3.159, 0.687, 22.246], [1.406, 7.35, 21.771], [4.931, 3.946, 17.986], [8.553, 2.299, 19.518], [8.41, 8.6, 23.352], [1.456, 5.426, 14.58], [3.158, 9.749, 23.774], [1.406, 2.1, 21.764], [4.908, 3.348, 23.347], [10.161, 9.747, 23.777], [10.156, 7.305, 23.73], [1.275, 7.386, 19.704], [10.158, 5.938, 22.255], [10.183, 4.924, 17.835], [1.407, 3.35, 23.35], [6.661, 0.685, 22.246], [3.158, 5.938, 22.254], [6.766, 10.37, 18.159], [9.121, 10.064, 14.427], [1.454, 6.227, 18.019], [3.302, 0.951, 20.208], [4.737, 7.439, 19.687], [3.352, 10.204, 18.579], [4.981, 2.397, 19.614], [6.658, 4.496, 23.775], [5.22, 9.129, 18.823], [10.323, 3.475, 19.367], [8.612, 6.211, 17.986], [4.765, 8.066, 15.066], [10.158, 4.496, 23.777], [3.057, 4.869, 18.309], [3.157, 4.496, 23.777], [3.482, 8.986, 13.797], [4.799, 0.992, 15.654], [8.65, 7.545, 19.525], [7.848, 8.741, 18.108], [8.395, 1.086, 17.952], [1.313, 7.457, 11.298], [6.451, 10.389, 16.184], [1.819, 3.48, 14.564], [7.289, 7.913, 15.519], [10.422, 5.278, 15.788], [4.916, 4.065, 15.898], [1.336, 5.175, 12.478], [10.479, 9.928, 16.951], [3.678, 2.651, 12.238], [2.122, 7.408, 14.663], [3.806, 0.348, 14.081], [4.872, 1.083, 18.042], [8.416, 2.092, 15.413]]}, "structure_after_r2SCAN": {"cell_angstrom": [10.5, 10.5, 29.0], "elements": "O Si O O O O Si O O O Si O O Si O O Si Si Si O O Si O O O Si Si O Si O O O Si O O Si Si O O Si O Si O Si O O O O Si Si O O Si O O Si O O Si O O O O O O O Si O O O Si O O O Hf O O O O O Hf O O Hf O O Hf O O O Hf O O O Hf O O O Hf O Hf O O O O O O O O O O O Hf O O Hf Hf Hf O O Hf O O Hf Hf Hf Hf Hf Hf Hf O O O Hf Hf Hf O O O O O O Hf O Sc Sc Sc O O O O O Ba O Sc O Ba Ba O O O Ba", "tags": "010010001011001101110100101100110100100110001000000100100001011101101111112212221112112212212112212111222112122222112122222121222111111121111212111111111111111111", "positions_angstrom": [[7.891, 5.193, 6.361], [9.304, 1.979, 10.785], [6.822, 0.282, 8.091], [1.609, 0.13, 8.042], [1.14, 1.76, 15.278], [0.536, 1.276, 5.92], [8.693, 3.921, 7.026], [8.406, 7.182, 8.063], [2.15, 9.984, 10.432], [0.491, 7.145, 7.955], [8.917, 4.746, 10.136], [8.122, 1.749, 9.74], [2.058, 3.404, 5.412], [9.74, 7.282, 9.001], [8.797, 7.141, 10.465], [7.075, 8.972, 9.929], [4.563, 2.6, 8.3], [0.807, 9.059, 10.693], [1.266, 5.987, 10.864], [7.408, 4.905, 10.664], [5.439, 8.671, 7.795], [9.33, 10.136, 12.757], [3.94, 5.146, 5.273], [1.858, 6.798, 5.682], [10.376, 5.656, 9.915], [4.308, 0.776, 5.971], [6.026, 5.614, 11.263], [0.201, 9.729, 12.015], [6.03, 9.64, 8.945], [7.02, 7.79, 5.888], [3.963, 8.665, 11.883], [3.964, 2.499, 15.47], [7.302, 1.797, 8.357], [10.235, 8.866, 9.49], [4.41, 7.724, 5.527], [0.564, 7.515, 6.359], [7.646, 8.068, 11.113], [9.622, 7.086, 5.731], [4.414, 2.258, 5.223], [2.362, 2.768, 15.435], [9.034, 1.155, 12.125], [1.221, 1.483, 8.844], [6.127, 2.892, 8.398], [3.434, 6.524, 6.009], [5.372, 4.78, 12.455], [3.928, 3.719, 7.346], [5.436, 10.142, 5.614], [4.317, 1.161, 7.563], [8.194, 6.815, 6.482], [3.628, 3.622, 5.757], [8.135, 2.38, 7.073], [2.503, 5.562, 9.921], [0.884, 2.815, 6.341], [3.536, 6.479, 7.619], [0.208, 1.502, 10.027], [1.424, 10.497, 6.42], [8.848, 4.271, 8.586], [2.868, 0.084, 5.683], [5.616, 8.594, 6.178], [9.509, 3.544, 11.086], [0.703, 9.109, 6.101], [6.57, 7.077, 11.783], [2.122, 3.697, 16.86], [4.803, 10.193, 9.854], [10.112, 3.799, 6.252], [3.6, 2.429, 9.599], [3.703, 6.431, 9.225], [1.507, 2.741, 7.857], [5.076, 5.873, 9.915], [8.187, 9.047, 12.291], [3.629, 9.23, 10.461], [3.464, 7.993, 9.464], [3.745, 5.386, 15.387], [7.33, 1.046, 19.382], [10.817, 0.754, 21.564], [9.07, 10.138, 21.277], [5.148, 6.608, 17.271], [7.318, 9.816, 23.089], [9.068, 7.414, 21.085], [9.065, 2.164, 21.078], [7.474, 5.065, 17.564], [6.52, 2.679, 14.42], [2.342, 0.883, 17.566], [5.567, 8.668, 22.666], [7.195, 6.458, 19.217], [10.781, 1.103, 19.472], [2.066, 8.67, 22.67], [2.066, 4.891, 21.28], [7.368, 3.59, 19.065], [5.566, 10.139, 21.274], [9.066, 3.415, 22.664], [3.622, 9.472, 16.015], [9.067, 4.889, 21.278], [9.08, 3.829, 17.223], [3.887, 7.431, 15.865], [3.818, 2.123, 23.033], [3.821, 7.374, 23.042], [7.148, 5.317, 15.576], [7.317, 6.003, 21.568], [3.82, 6.117, 19.427], [1.993, 2.206, 18.965], [3.736, 3.449, 19.016], [5.564, 4.89, 21.278], [7.314, 7.375, 23.037], [7.316, 2.123, 23.031], [10.855, 6.129, 19.373], [10.996, 8.66, 18.641], [5.563, 7.415, 21.082], [3.545, 8.644, 18.806], [5.564, 2.164, 21.078], [10.813, 2.122, 23.036], [2.066, 10.14, 21.277], [3.816, 0.754, 21.562], [2.063, 7.417, 21.087], [5.582, 4.026, 17.278], [9.157, 2.366, 18.882], [9.068, 8.667, 22.668], [1.866, 5.576, 14.224], [3.815, 9.816, 23.09], [2.063, 2.167, 21.08], [5.565, 3.415, 22.663], [10.818, 9.814, 23.093], [10.814, 7.372, 23.046], [1.932, 7.463, 19.038], [10.816, 6.005, 21.571], [10.758, 5.048, 17.426], [2.065, 3.417, 22.666], [7.318, 0.752, 21.562], [3.815, 6.005, 21.57], [7.39, 10.467, 17.496], [9.408, 10.19, 14.311], [2.195, 6.391, 17.315], [3.95, 0.996, 19.519], [5.408, 7.533, 19.024], [4.027, 10.345, 17.832], [5.624, 2.501, 18.956], [7.316, 4.563, 23.091], [5.891, 9.284, 18.315], [10.943, 3.533, 18.827], [9.16, 6.321, 17.374], [5.194, 7.876, 14.531], [10.816, 4.562, 23.094], [3.761, 4.891, 17.628], [3.815, 4.563, 23.093], [3.881, 9.191, 13.722], [5.474, 1.164, 15.092], [9.255, 7.645, 18.888], [8.508, 8.875, 17.51], [8.967, 1.235, 17.238], [1.269, 7.572, 11.075], [6.82, 10.262, 15.623], [2.288, 3.639, 14.018], [7.733, 7.909, 15.011], [10.846, 5.278, 15.364], [5.596, 4.314, 14.923], [1.22, 5.334, 12.297], [10.993, 10.042, 16.414], [3.911, 2.589, 12.156], [2.427, 7.55, 14.412], [4.504, 0.5, 13.499], [5.523, 1.236, 17.361], [9.154, 2.608, 14.853]]}, "run_times": ["melt and quench of 2 cells with the learned potential PET-MAD, 64 runs (162 atoms): 1,989 to 7,762 s each on 4 vCPUs (AMD EPYC, Intel Xeon).", "r²SCAN relaxation, 128 runs (162 atoms): 109 to 644 s each on 16 vCPUs (AMD EPYC, Intel Xeon).", "HSE06 single point, 4 runs (162 atoms): 524 to 730 s each on 16 vCPUs (AMD EPYC)."]}